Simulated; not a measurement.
{"formula": "CaTa4O11", "space_group": "P6_322", "property": "relaxed structure and ground state", "method": {"name": "r²SCAN+D4", "program": "dft", "in_general": "The crystal is relaxed with density functional theory in a plane-wave PAW code, using r²SCAN+D4, with spin. That is r²SCAN, a meta-GGA functional, with the D4 correction for dispersion forces. DFT starts from a learned potential's guess (PET-MAD or PET-OMat) where that lies near the starting structure, and from the starting structure too where the guess goes far. A few collinear magnetic orders are tried wherever a moment survives, and the relaxation keeps the starting symmetry unless such an order lowers it. All this is at 0 K, for perfectly ordered crystals, without zero-point energy, spin–orbit coupling or a Hubbard U. D4 adds an attraction between pairs of atoms, whose strength goes by their elements, their numbers of neighbours and their estimated charges, and a term for triples. For many elements the pairs' strength can change abruptly with the number of neighbours, which put steps of up to 40 meV per atom in the energies of their measured crystals as we scaled the cells. Such steps turned up with Be, Na, Mg, K, Ca, Cr, Mn, Fe, Co, Ni, Rb, Sr, Tc, Ru, Pd, In, Sn, Cs, Ba, Eu, Re, Os, Tl and Pb, though seldom with some of them. Smaller ones, of up to about 7 meV per atom, also turned up with some of the other elements, most often Mo and W."}, "notes": ["The dispersion term of r²SCAN+D4 can change abruptly with an atom's number of neighbours. As we scaled measured crystals' cells, this put steps of up to 25 meV per atom in the energies of some with Ca. We didn't check this crystal or its elements' references for such a step. One could make its cell and energy wrong."], "structure": {"cell": {"a": 6.212, "c": 12.27}, "sites": [["Ca", "2c", "1/3", "2/3", 0.25], ["Ta", "2d", "1/3", "2/3", 0.75], ["Ta", "6g", 0.6413, 0, 0], ["O", "4f", "1/3", "2/3", 0.0342], ["O", "6g", 0.246, 0, 0], ["O", "12i", 0.0542, 0.4336, 0.6559]], "relaxed_in": "r²SCAN+D4", "starting_structure": "a measured one from the Crystallography Open Database", "before_relaxation": {"space_group": "P6_322", "cell": {"a": 6.217, "c": 12.271}, "sites": [["Ca", "2c", "1/3", "2/3", 0.25], ["Ta", "2d", "1/3", "2/3", 0.75], ["Ta", "6g", 0.6411, 0, 0], ["O", "4f", "1/3", "2/3", 0.038], ["O", "6g", 0.25, 0, 0], ["O", "12i", 0.059, 0.43, 0.656]]}}, "values": {"volume_Å3_per_atom": 12.81, "density_g_per_cm3": 7.61, "formation_energy_eV_per_atom": -3.252, "band_gap_eV": 4.1, "least_direct_gap_eV": 4.17, "magnetic_order": "none"}, "measured": ["Measured at an unlisted temperature: a = 6.217 Å and c = 12.271 Å (Isobe et al., Acta Crystallographica B 31, 908, 1975; COD 2106525). The relaxed volume is 0.2% smaller. In the measured cell, the relaxed fractional coordinates put every atom within 0.05 Å of its measured place."], "notes_on_the_results": {"notes": ["Relaxed CaTa₄O₁₁: space group P6_322, 32 atoms in the primitive cell, 12.81 Å³ per atom, 7.61 g/cm³", "Neighbours: Ca has 8 O (6 at 2.45 and 2 at 2.65 Å). Ta1 has 6 O at 1.98 Å [TaO₆ octahedron, angles 81 to 101°]. Ta2 has 7 O (6 at 1.96 to 2.04 and 1 at 2.46 Å) [TaO₇ pentagonal bipyramid]. O1 has 3 Ta at 2.04 Å and 1 Ca at 2.65 Å. O2 has 3 Ta (2 at 1.97 and 1 at 2.46 Å, the nearest two 156° apart). O3 has 2 Ta at 1.96 and 1.98 Å (137° apart) and 1 Ca at 2.45 Å. The shortest Ta–Ta distance is 3.46 Å and Ca–Ta 3.59 Å.", "Formation energy: −3.252 eV per atom, from fcc Ca (space group Fm-3m), bcc Ta (space group Im-3m) and O₂ molecules.", "Magnetism: no moments survive from a start with parallel spins.", "Band gap (r²SCAN+D4): 4.10 eV, indirect, from A to a point near k = (0.32, 0.32, 0.2). The least direct gap is 4.17 eV, at a point near k = (0, 0, 0.25). Here k is in the reciprocal axes of the conventional cell."]}, "run_times": {"this_calculation": ["The learned potential PET-MAD, first guess at the structure, which DFT may not use (32 atoms): 18 s on 4 vCPUs (AMD EPYC).", "r²SCAN+D4 single point, 2 runs (32 atoms): 35 s (32 k-points, spin-polarised) and 45 s (108 k-points) on 4 vCPUs (AMD EPYC).", "r²SCAN+D4 relaxation (32 atoms, 32 k-points, 6 steps): 10 s on 16 vCPUs (AMD EPYC).", "r²SCAN+D4 single point with band energies, 2 runs (32 atoms, 32 k-points): 9 s (bands at 21 k-points) and 17 s (bands at 41 k-points) on 16 vCPUs (AMD EPYC).", "r²SCAN+D4 single point with band energies (32 atoms, 32 k-points, bands at 12 k-points): 30 s on 4 vCPUs (AMD EPYC).", "Together these used 18 vCPU-minutes."]}}